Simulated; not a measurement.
{"formula": "Nb4FeGe3", "space_group": "I4/mcm", "property": "Bader charges", "method": {"name": "r²SCAN, with Bader's analysis of the density", "program": "our DFT code", "known_error": "In our tests on over 100 crystals, our DFT code's and VASP's mean charges of an element differed by 0.01 e in the median, and by about 0.3 e at most, in perchlorates, where our DFT code's match a calculation with all the electrons."}, "notes": ["Sites are numbered by element in the order of the structure's list, and are given only where an element's atoms differ by 0.05 e or more.", "A Bader charge is not an oxidation state: in a salt it's usually smaller, and in an alloy it also counts how the atoms share the space.", "Our own script averages the atoms' charges, and gives any maximum of the density on a bond between two like atoms of a non-metal or metalloid to those atoms.", "Electrons between the atoms, as in an electride, count as an atom's unless the density has a maximum there.", "The remaining notes are on the crystal's structure and ground state.", "r²SCAN puts the magnetic metals Cr, Fe and Co too low in energy beside many of their compounds, so one that has been made can seem unstable, most of all where that element is among its competing phases.", "r²SCAN can give a metal moments that are too large, or that the real one lacks, and can choose the wrong order."], "caution": "The crystal's structure or ground state is in some doubt; see the notes after the results.", "structure": {"cell": {"a": 10.1, "c": 4.979}, "sites": [["Nb", "16k", 0.0819, 0.2204, 0], ["Fe", "4b", 0, 0.5, 0.25], ["Ge", "4a", 0, 0, 0.25], ["Ge", "8h", 0.1554, 0.6554, 0]], "relaxed_in": "r²SCAN", "starting_structure": "a calculated one from the Alexandria database"}, "values": {"mean_charges_e": {"Nb": 0.78, "Fe": 0.18, "Ge": -1.1}, "charges_of_unlike_sites_e": {"Ge1": -1.06, "Ge2": -1.12}, "mean_basin_volumes_Å3": {"Nb": 15.2, "Fe": 12.7, "Ge": 17.8}}, "ground_state": {"method": "r²SCAN", "program": "our DFT code", "energy_above_hull_meV_per_atom": 17, "magnetic_order": "ferromagnetic", "kind_of_order_is_decided_in_this_method": false}, "notes_on_the_results": {"notes": ["The remaining notes are on the crystal's structure and ground state.", "The magnetic order is undecided, since the lowest states are too close to rank with confidence."]}, "run_times": {"this_property": ["Our DFT code, r²SCAN single point with Bader charges (16 atoms, 360 k-points, spin-polarised): 45 s on 16 vCPUs (AMD EPYC)."]}}